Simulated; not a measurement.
{"formula": "AgCd2AlS4", "space_group": "I-42m", "property": "point defect", "of": {"defect": "Mg on Al's site"}, "method": {"name": "HSE06 supercell at one k-point, with the atoms held where r²SCAN left them after a search in PBEsol, and corrected for its size", "program": "VASP 6.6.1, with our DFT code for the band gap and the permittivities, and pydefect 0.10.1 for the correction", "known_error": "Only two deep acceptors' levels were checked, which were 0.06 and 0.13 eV deeper than measured; it binds localised holes less deeply than our study in r²SCAN, by up to 2 eV in the widest gaps."}, "notes": ["Charges from +3 to −1 were calculated, in a supercell of 48 atoms whose images lie 10.7 Å apart. There, at one mean-value k-point, away from Γ, VASP relaxed 15 defect structures with PBEsol, and then, with r²SCAN, the best at each charge that the defect held. A relaxation stops, often at its first step in the second functional, once it is predicted to gain under 4 meV more in the first or 8 meV in the second, and that gain is counted. One that runs out of steps may have up to 50 meV left. The size correction (after Kumagai and Oba) uses a static permittivity of 8.3 to 8.6 by axis.", "This Mg has no valence electron left to give once the defect's charge is −1, so at +1 the further holes are on the host's atoms. Only the nearest neighbours are listed, so longer bonds may be left out.", "The remaining notes are on the crystal's structure and ground state.", "r²SCAN puts Cu's and Ag's filled d levels too high, so such a compound's gap is typically 0.6 to 1.1 eV too narrow, and can close."], "caution": "Some of these results are doubtful; see the notes after them.", "values": {"host_band_gap_eV": 2.47, "stable_charges": [1, 0, -1], "further_charges_may_be_stable": true, "transition_levels": [{"charges": "+1/0", "above_valence_band_eV": 0.08, "below_conduction_band_eV": 2.39}, {"charges": "0/-1", "above_valence_band_eV": 0.35, "below_conduction_band_eV": 2.12}]}, "structure": {"cell": {"a": 5.818, "c": 10.997}, "sites": [["Ag", "2a", 0, 0, 0], ["Cd", "4d", 0, 0.5, 0.25], ["Al", "2b", 0, 0, 0.5], ["S", "8i", 0.2271, 0.2271, 0.3843]], "relaxed_in": "r²SCAN", "starting_structure": "a calculated one, made by putting other elements into a structure from the Materials Project or the Crystallography Open Database and relaxing it with the learned potential PET-OMat"}, "ground_state": {"method": "r²SCAN", "program": "our DFT code", "energy_above_hull_meV_per_atom": 0, "magnetic_order": "none"}, "notes_on_the_results": {"notes": ["VASP then ran HSE06 on four of the defect's structures and on the perfect cell, with the atoms held. Those are the states that were stable in r²SCAN or might become so, and the hybrid hasn't tested any other charge. The valence-band top is the perfect cell's highest level, moved by r²SCAN's step from its k-point to the true top, and the gap of 2.5 eV is HSE06's by our DFT code.", "As the Fermi level rises through the gap, the defect's charge goes from +1 to 0, then −1. (+1/0) lies 0.08 eV above the valence-band top and 2.39 eV below the conduction-band bottom. (0/−1) lies 0.35 eV above the valence-band top and 2.12 eV below the conduction-band bottom.", "Counting from the valence-band top, the study from r²SCAN's energies, in the same gap, has (0/−1) at 0.57 eV. That study's energy at a charge of 0 isn't plain r²SCAN's, whose self-interaction tends to spread a carrier. The trapped hole's energy is taken from its orbital, as calculated in the same structure without that carrier.", "At a charge of −1, it has 4 S at 2.40 Å, where Al had 4 S at 2.26 Å. At a charge of 0, with one unpaired electron and 51% of the atoms' spin on one Ag and two S, it has 4 S at 2.37 to 2.47 Å, where Al had 4 S at 2.26 Å. At a charge of +1, it has 4 S at 2.33 to 2.46 Å, where Al had 4 S at 2.26 Å, and lies 0.5 Å off the site, and 2 S atoms have moved 0.8 to 0.9 Å off their sites, and two S have formed a bond of 2.13 Å.", "With self-interaction taken out, the study in r²SCAN traps a hole 0.57 eV from the valence-band top, at a charge of 0. Methods can differ by half an eV or more on such a carrier, even on one structure.", "These further numbers aren't settled. Another state at a charge of 0 isn't counted, since a carrier has a wide orbital, which in so small a cell gains too much by exchange with itself. If it is counted, then by HSE06's own states, at +1, 0 and −1, (+1/0) lies 0.03 eV above the valence-band top, and (0/−1) lies 0.39 eV above the valence-band top. The energy of so spread a hole depends on the cell. At its one k-point, the perfect crystal's highest filled level lies 0.00 eV below the valence-band top, and the hole gains up to 0.12 eV by exchange with itself.", "No starting structure put a second hole into the first one's distortion, so a state with two may lie lower than any here, which would deepen its level or add one.", "The level (+1/0) lies so near the valence-band top that the charge +1 may not be stable. HSE06 often makes so wide a gap too narrow, by a few tenths of an eV or, in the widest, by over 2 eV, so levels may lie further from one edge or both than is given, and one just inside the true gap may be missed."]}, "run_times": {"this_property": ["Our DFT code, r²SCAN single point (8 atoms, 75 k-points): 7 s on 4 vCPUs (AMD EPYC).", "Our DFT code, HSE06 single point with band energies (8 atoms, 75 k-points, bands at 2 k-points): 58 s on 16 vCPUs (AMD EPYC).", "Our DFT code, r²SCAN single point with band energies (8 atoms, 5×5×5 k-mesh, bands at 4 k-points): 8 s on 4 vCPUs (AMD EPYC).", "Our DFT code, r²SCAN DFPT Γ-point phonons, permittivity and Born charges with their ground state (8 atoms, 75 k-points, further k-points of its own for the field's response): 75 s on 4 vCPUs (Intel Xeon 6975P-C).", "pydefect, finite-size charge corrections, 20 runs: 2 s each on 4 vCPUs (AMD EPYC), summing to 40 s.", "Its runs, timed or not, include those on the perfect crystal, and the semilocal search for the defect's structures."]}}